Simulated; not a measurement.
{"series": "Capture at the (0/-1) level of Br on an anion's site, in several hosts", "what_changes": "the host", "about": "These values are gathered from the members' own records, and the series may have further members that aren't given here. A pair of members is compared in the methods that have both. The methods disagree on it if two put it in opposite orders, each by more than any stated margin, and it's otherwise too close to tell if one is within that margin. Signs are counted likewise. A percentage is null where the mean size is within the margin. Agreement between methods doesn't show that they're right.", "quantities": [{"quantity": "the level above the valence band, in eV", "methods_and_checks": ["DFT, in supercells of 120 to 224 sites, with the screened hybrid HSE06, r²SCAN with 1/ε∞ of exact exchange (DD-r²SCAN), the middle-range hybrid HISS and plain r²SCAN. Each has its own band edges and its own curves, along the line between the two charges' minima. A small v is a vacancy. HSE06's levels passed their lab check, missing 55 measured ones, mostly in Si, Ge and GaN, by 0.13 eV on average (10% of the gap), while HISS's and r²SCAN's failed it. HSE06's differences within a host missed by 0.14 eV, nearly their own mean size, its only three in oxides were about 0.4 eV too shallow, and no gate oxide or silicon nitride was checked."], "members": [{"member": "Br_O in monoclinic HfO₂", "note": "It lies on site 2 of O's 2 kinds (3 Hf at a mean 2.08 Å in the crystal). It's outside the gap in r²SCAN.", "HSE06": 5.5, "DD-r²SCAN": 6.08, "HISS": 6.31, "r²SCAN": 4.61}, {"member": "Br_O in α-quartz SiO₂", "note": "Its own record has further notes.", "HSE06": 5.69, "DD-r²SCAN": 7.71, "HISS": 6.6, "r²SCAN": 4.91}, {"member": "Br_O in α-Al₂O₃", "note": "0 is never the stable charge.", "HSE06": 7.23, "DD-r²SCAN": 8.57, "HISS": 8.07, "r²SCAN": 6.61}], "agreement": {"margin": 0.03, "all methods": {"on_each_member's_sign": {"agree": 3, "disagree": 0}, "on_each_pair's_order": {"agree": 3, "disagree": 0}}, "DD-r²SCAN against HSE06": {"on_each_member's_sign": {"agree": 3, "disagree": 0}, "on_each_pair's_order": {"agree": 3, "disagree": 0}, "mean_difference": 1.31, "mean_absolute_difference_as_percent_of_the_mean_size": 21.4, "mean_absolute_difference_in_changes_between_members_as_percent_of_their_mean_size": 83.2}, "HISS against HSE06": {"on_each_member's_sign": {"agree": 3, "disagree": 0}, "on_each_pair's_order": {"agree": 3, "disagree": 0}, "mean_difference": 0.853, "mean_absolute_difference_as_percent_of_the_mean_size": 13.9, "mean_absolute_difference_in_changes_between_members_as_percent_of_their_mean_size": 5.8}, "r²SCAN against HSE06": {"on_each_member's_sign": {"agree": 3, "disagree": 0}, "on_each_pair's_order": {"agree": 3, "disagree": 0}, "mean_difference": -0.763, "mean_absolute_difference_as_percent_of_the_mean_size": 12.4, "mean_absolute_difference_in_changes_between_members_as_percent_of_their_mean_size": 15.6}}}, {"quantity": "the mean of the two charges' relaxation energies, in eV", "methods_and_checks": ["DFT, in supercells of 120 to 224 sites, with the screened hybrid HSE06, r²SCAN with 1/ε∞ of exact exchange (DD-r²SCAN), the middle-range hybrid HISS and plain r²SCAN. Each has its own band edges and its own curves, along the line between the two charges' minima. A small v is a vacancy. These missed their lab check: 20 in HSE06, mostly in GaN, were too large by 0.17 eV on average (53% of their mean), as an offset and not a factor, though changes within a host were good to 28%."], "members": [{"member": "Br_O in monoclinic HfO₂", "note": "It lies on site 2 of O's 2 kinds (3 Hf at a mean 2.08 Å in the crystal). r²SCAN's rests on an extended curve.", "HSE06": 0.61, "DD-r²SCAN": 0.66, "HISS": 0.69, "r²SCAN": 0.46}, {"member": "Br_O in α-quartz SiO₂", "note": "Its own record has further notes.", "HSE06": 2.23, "DD-r²SCAN": 2.4, "HISS": 2.41, "r²SCAN": 2.13}, {"member": "Br_O in α-Al₂O₃", "note": "0 is never the stable charge. r²SCAN's rests on an extended curve.", "HSE06": 1.68, "DD-r²SCAN": 1.89, "HISS": 1.95, "r²SCAN": 1.61}], "agreement": {"margin": 0.03, "all methods": {"on_each_member's_sign": {"agree": 3, "disagree": 0}, "on_each_pair's_order": {"agree": 3, "disagree": 0}}, "DD-r²SCAN against HSE06": {"on_each_member's_sign": {"agree": 3, "disagree": 0}, "on_each_pair's_order": {"agree": 3, "disagree": 0}, "mean_difference": 0.143, "mean_absolute_difference_as_percent_of_the_mean_size": 9.5, "mean_absolute_difference_in_changes_between_members_as_percent_of_their_mean_size": 9.9}, "HISS against HSE06": {"on_each_member's_sign": {"agree": 3, "disagree": 0}, "on_each_pair's_order": {"agree": 3, "disagree": 0}, "mean_difference": 0.177, "mean_absolute_difference_as_percent_of_the_mean_size": 11.7, "mean_absolute_difference_in_changes_between_members_as_percent_of_their_mean_size": 11.7}, "r²SCAN against HSE06": {"on_each_member's_sign": {"agree": 3, "disagree": 0}, "on_each_pair's_order": {"agree": 3, "disagree": 0}, "mean_difference": -0.107, "mean_absolute_difference_as_percent_of_the_mean_size": 7.1, "mean_absolute_difference_in_changes_between_members_as_percent_of_their_mean_size": 4.9}}}, {"quantity": "the classical barrier to capturing an electron, in eV, where the level is in the gap and the curves give one under 2.5", "methods_and_checks": ["DFT, in supercells of 120 to 224 sites, with the screened hybrid HSE06, r²SCAN with 1/ε∞ of exact exchange (DD-r²SCAN), the middle-range hybrid HISS and plain r²SCAN. Each has its own band edges and its own curves, along the line between the two charges' minima. A small v is a vacancy. These missed their lab check: half of 16 in HSE06 were 0.12 to 2.3 eV where the measured activation energy is under 0.09, so a high one doesn't show that the real capture is slow."], "members": [{"member": "Br_O in monoclinic HfO₂", "note": "It lies on site 2 of O's 2 kinds (3 Hf at a mean 2.08 Å in the crystal).", "HSE06": 0.06, "DD-r²SCAN": 0.0, "HISS": 0.06}, {"member": "Br_O in α-quartz SiO₂", "note": "Its own record has further notes.", "HSE06": 0.03, "HISS": 0.06, "r²SCAN": 0.0}, {"member": "Br_O in α-Al₂O₃", "note": "0 is never the stable charge.", "HSE06": 0.09, "DD-r²SCAN": 0.01, "HISS": 0.04}]}]}